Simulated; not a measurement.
{"formula": "MgRhIr2B", "space_group": "P4/mmm", "property": "electric field gradients and quadrupole couplings", "method": {"name": "r²SCAN", "program": "dft", "known_error": "These runs use's own PAW data, which differ from the ground state's."}, "notes": ["The gradients are for atoms at rest. Vzz is the tensor's principal value of largest size. A coupling is the size of eQVzz/h, for the isotope's tabulated quadrupole moment Q (Stone, IAEA, INDC(NDS)-0833, 2021).", "Spin–orbit coupling is left out, which can move the gradients at and beside Ir. In our tests it moved some heavy elements' by next to nothing, and Bi's in Bi₂Se₃ by over half."], "caution": "Some of these results are doubtful; see the notes after them.", "structure": {"cell": {"a": 4.082, "c": 4.078}, "sites": [["Mg", "1a", 0, 0, 0], ["Rh", "1c", 0.5, 0.5, 0], ["Ir", "2e", 0, 0.5, 0.5], ["B", "1d", 0.5, 0.5, 0.5]], "relaxed_in": "r²SCAN", "starting_structure": "a calculated one from the Alexandria database"}, "values": {"sites": {"Mg": {"Vzz_1e21_V_per_m2": -0.33, "asymmetry": 0.0, "isotope": "25Mg", "quadrupole_coupling_size_MHz": 1.58, "highest_NQR_line_MHz": 0.473}, "Rh": {"Vzz_1e21_V_per_m2": -2.24, "asymmetry": 0.0}, "Ir": {"Vzz_1e21_V_per_m2": -21.9, "asymmetry": 0.43, "Vzz_axis": "at right angles to c (towards a neighbouring B)", "isotope": "191Ir", "quadrupole_coupling_size_MHz": 431, "highest_NQR_line_MHz": 222}, "B": {"Vzz_1e21_V_per_m2": 0.33, "asymmetry": 0.0, "isotope": "11B", "quadrupole_coupling_size_MHz": 0.324, "highest_NQR_line_MHz": 0.162}}}, "ground_state": {"method": "r²SCAN", "program": "dft", "energy_above_hull_meV_per_atom": 85, "magnetic_order": "none"}, "notes_on_the_results": {"notes": ["By Löwdin's projections in the DFT code, Ir's d orbitals hold 8.05 electrons, and dxy + dx²−y² − (dxz + dyz)/2 − dz² is +0.44, with z along the axis of Vzz. These counts move charge from anions to cations, so they compare only between sites with like neighbours, and to about 0.03 electron. A positive imbalance makes Vzz more positive, but uneven p orbitals, which aren't counted, often outweigh it.", "The gradient at Ir is less sure than the known error says.", "At Mg, Rh and B, a coarser mesh of k-points may change the gradient by up to a quarter, or by 0.04 × 10²¹ V/m² where it is small."]}, "run_times": {"this_property": ["r²SCAN single point with electric field gradients (5 atoms, 5,488 k-points): 19 s on 4 vCPUs (Intel Xeon).", "r²SCAN single point with electric field gradients on a coarser k-mesh as a check (5 atoms, 2,662 k-points): 29 s on 4 vCPUs (Intel Xeon).", "r²SCAN single point (5 atoms, 1,296 k-points): 12 s on 4 vCPUs (AMD EPYC).", "Together these used 4.0 vCPU-minutes."]}}